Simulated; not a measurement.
{"material": "Cr on N-terminated diamond(110)", "family": "contacts to diamond", "design": {"semiconductor": "diamond", "face": "(110)", "contact": "Cr", "termination": "N"}, "name": "Cr on N-terminated diamond(110)", "semiconductor": "diamond", "semiconductor_face": "(110)", "contact": "Cr", "contact_structure": "bcc", "contact_space_group": "Im-3m", "spin": "none, so any magnetic order is left out", "terminating_element": "N", "segregated_element": null, "method": "Periodic cells of alternating semiconductor and contact, each with two interfaces and its own orientation of the contact, which takes the strain. The learned potential PET-MAD chose each cell's endings and arrangement. Our DFT code then relaxed all but the semiconductor's middle in r²SCAN (PAW, 480 eV). A barrier joins r²SCAN's Fermi level to the bulk's HSE06 band edges through the electrostatic potential in that middle, with spin–orbit coupling in the valence edge. It and the interface energy are means of the cell's two interfaces. The interface energy is against the bulk semiconductor and the strained contact, whose strain energy is the learned potential's, at the chemical potentials given, which are in the middle of any range that is left free, and against the pure element for any added atoms. That with no reservoir has each cell at the potentials that favour it least, of those that the two crystals allow. A relaxation has settled once its forces are under 0.12 eV/Å and the next step promises under 0.03 eV, or once they are under 0.35 eV/Å and two steps have gained under 0.03 eV.", "check_against_measurements": {"summary": "This method failed its comparison with measurements on such contacts. Against published hole barriers of 38 contacts on bare or terminated diamond, it was 0.62 eV off (root mean square), and 0.31 eV too high on average. The difference between two contacts or terminations was 0.66 eV off, which ties with the 0.67 eV of predicting none. Compounds and interface energies are unchecked. That comparison came before terminated faces were made to keep their order, and a rerun of most of those cases was no better. The calculated gap is 5.30 eV, against a measured 5.47 (as quoted by Baumann and Nemanich, Journal of Applied Physics 83, 2072, 1998). So these values are this method's, and aren't known to be a real contact's.", "properties": {}}, "notes": ["with one cell, the barrier is that of the arrangement found, and another search could give a different one", "every interface is clean and at 0 K; the search lets the outer 3 to 4 Å of each crystal mix, which for a reactive metal can take up most or all of the contact, as that may be only 11 Å thick", "the search is short and can miss the lowest arrangement, and the barriers have no image lowering or band bending", "the k-mesh is shifted to leave out the zone's centre, so states at a band's very edge aren't sampled; a negative barrier means that the Fermi level lies in the band, and its size is rough", "VASP supplied the band edges' small steps from the k-mesh to the true extrema, and the spin–orbit shift", "each face has one terminating atom for each of its outer atoms, and the search favoured arrangements that keep that layer on it under the contact"], "electron_barrier_eV": 2.35, "hole_barrier_eV": 2.94, "hse06_band_gap_eV": 5.3, "interface_energy_J_per_m2": 3.73, "interface_energy_with_no_reservoir_J_per_m2": 3.73, "values_are": "means over the cells", "cells_without_a_result": 0, "barrier_standard_error_eV": 0.17, "barrier_standard_error_is": "from the 0.17 eV by which such a contact's cells usually scatter", "chemical_potentials_against_the_elements_eV": {"C": 0.0, "Cr": 0.0}, "cells": [{"contact_face": "(110)", "contact_strains_percent": [2.8, 2.8], "area_angstrom2": 35.9, "formula": "C104Cr42N16", "electron_barrier_eV": 2.35, "hole_barrier_eV": 2.94, "interface_energy_J_per_m2": 3.73, "k_mesh": [6, 4, 1], "largest_force_eV_per_angstrom": 0.325, "relaxation_settled": true, "thickest_mixed_layer_angstrom": 0.0, "contact_atoms": 42, "contact_atoms_over_3.6_angstrom_from_the_semiconductors": 30, "structure_from_the_learned_potential": {"lattice_angstrom": [[5.035, 0.0, 0.0], [0.0, 7.121, 0.0], [0.263, -1.919, 32.334]], "species": ["Cr", "Cr", "Cr", "Cr", "Cr", "Cr", "Cr", "Cr", "Cr", "Cr", "Cr", "Cr", "N", "N", "N", "N", "N", "N", "N", "N", "C", "C", "C", "C", "C", "C", "C", "C", "C", "C", "C", "C", "C", "C", "C", "C", "C", "C", "C", "C", "C", "C", "C", "C", "C", "C", "C", "C", "C", "C", "C", "C", "C", "C", "C", "C", "C", "C", "C", "C", "C", "C", "C", "C", "C", "C", "C", "C", "C", "C", "C", "C", "C", "C", "C", "C", "C", "C", "C", "C", "C", "C", "C", "C", "C", "C", "C", "C", "C", "C", "C", "C", "C", "C", "C", "C", "C", "C", "C", "C", "C", "C", "C", "C", "C", "C", "C", "C", "C", "C", "C", "C", "C", "C", "C", "C", "C", "C", "C", "C", "C", "C", "C", "C", "N", "N", "N", "N", "N", "N", "N", "N", "Cr", "Cr", "Cr", "Cr", "Cr", "Cr", "Cr", "Cr", "Cr", "Cr", "Cr", "Cr", "Cr", "Cr", "Cr", "Cr", "Cr", "Cr", "Cr", "Cr", "Cr", "Cr", "Cr", "Cr", "Cr", "Cr", "Cr", "Cr", "Cr", "Cr"], "cartesian_positions_angstrom": [[3.034, 4.956, -12.913], [0.516, 4.956, -12.913], [4.632, 0.203, -12.875], [2.114, 0.203, -12.875], [3.81, 2.559, -12.777], [1.293, 2.559, -12.777], [2.534, 3.972, -10.823], [0.016, 3.972, -10.822], [3.726, 6.18, -10.763], [1.208, 6.18, -10.763], [4.937, 1.28, -10.748], [2.419, 1.28, -10.748], [3.808, 4.747, -9.62], [1.291, 4.748, -9.62], [2.459, 6.842, -9.591], [4.977, 6.842, -9.591], [0.295, 2.771, -9.344], [2.812, 2.772, -9.344], [3.607, 1.721, -9.306], [1.089, 1.72, -9.306], [3.826, 4.372, -8.197], [1.306, 4.374, -8.198], [2.456, 0.08, -8.185], [4.974, 0.079, -8.185], [2.572, 3.502, -8.096], [0.055, 3.498, -8.094], [1.189, 0.939, -8.081], [3.708, 0.939, -8.081], [5.024, 6.221, -6.98], [1.265, 5.346, -6.981], [3.781, 5.352, -6.985], [2.501, 6.226, -6.978], [2.524, 2.663, -6.852], [3.764, 1.79, -6.848], [0.001, 2.659, -6.852], [1.249, 1.796, -6.852], [5.039, 7.116, -5.678], [1.252, 4.454, -5.676], [3.779, 4.462, -5.678], [2.516, 7.109, -5.667], [2.519, 3.585, -5.647], [3.774, 0.87, -5.643], [1.262, 0.876, -5.648], [-0.006, 3.575, -5.643], [3.776, 5.342, -4.415], [-0.004, 6.232, -4.418], [2.516, 6.223, -4.411], [1.253, 5.342, -4.417], [1.26, 1.774, -4.397], [3.774, 1.775, -4.396], [2.516, 2.677, -4.4], [-0.0, 2.671, -4.394], [0.0, 0.0, -3.147], [3.777, 4.451, -3.147], [0.0, 3.561, -3.147], [3.777, 0.89, -3.147], [2.518, 0.0, -3.147], [1.259, 4.451, -3.147], [2.518, 3.561, -3.147], [1.259, 0.89, -3.147], [1.259, 1.78, -1.888], [0.0, 6.231, -1.888], [1.259, 5.341, -1.888], [0.0, 2.67, -1.888], [3.777, 1.78, -1.888], [2.518, 6.231, -1.888], [3.777, 5.341, -1.888], [2.518, 2.67, -1.888], [2.518, 3.561, -0.629], [1.259, 0.89, -0.629], [2.518, 0.0, -0.629], [1.259, 4.451, -0.629], [0.0, 3.561, -0.629], [3.777, 0.89, -0.629], [0.0, 0.0, -0.629], [3.777, 4.451, -0.629], [3.777, 5.341, 0.629], [2.518, 2.67, 0.629], [3.777, 1.78, 0.629], [2.518, 6.231, 0.629], [1.259, 5.341, 0.629], [0.0, 2.67, 0.629], [1.259, 1.78, 0.629], [0.0, 6.231, 0.629], [0.0, 0.0, 1.888], [3.777, 4.451, 1.888], [0.0, 3.561, 1.888], [3.777, 0.89, 1.888], [2.518, 0.0, 1.888], [1.259, 4.451, 1.888], [2.518, 3.561, 1.888], [1.259, 0.89, 1.888], [1.259, 1.78, 3.147], [0.0, 6.231, 3.147], [1.259, 5.341, 3.147], [0.0, 2.67, 3.147], [3.777, 1.78, 3.147], [2.518, 6.231, 3.147], [3.777, 5.341, 3.147], [2.518, 2.67, 3.147], [-0.007, 0.021, 4.386], [2.514, 0.015, 4.388], [1.256, 4.434, 4.393], [3.773, 4.433, 4.395], [5.035, 3.545, 4.417], [1.257, 0.902, 4.412], [3.768, 0.908, 4.416], [2.514, 3.546, 4.424], [1.266, 5.352, 5.603], [2.508, 6.224, 5.596], [5.023, 6.224, 5.596], [3.784, 5.35, 5.608], [5.045, 2.655, 5.73], [2.53, 2.657, 5.73], [3.76, 1.789, 5.726], [1.25, 1.791, 5.719], [4.959, 7.077, 6.825], [2.444, 7.073, 6.829], [1.332, 4.505, 6.839], [3.851, 4.506, 6.842], [3.718, 0.818, 6.933], [1.2, 0.815, 6.927], [0.078, 3.634, 6.945], [2.599, 3.636, 6.941], [4.834, 6.301, 8.053], [2.32, 6.299, 8.057], [4.08, 5.225, 8.088], [1.566, 5.223, 8.086], [3.725, 1.168, 8.341], [1.217, 1.166, 8.338], [0.122, 3.26, 8.37], [2.636, 3.258, 8.368], [1.088, 6.698, 9.468], [3.606, 6.699, 9.469], [5.016, 1.825, 9.515], [2.497, 1.826, 9.519], [3.957, 4.048, 9.565], [1.439, 4.048, 9.566], [4.941, 5.418, 11.514], [2.423, 5.418, 11.514], [4.124, 0.65, 11.589], [1.606, 0.65, 11.589], [0.717, 3.019, 11.631], [3.235, 3.019, 11.631], [3.272, 6.586, 13.524], [0.755, 6.586, 13.524], [4.947, 1.847, 13.549], [4.079, 4.239, 13.534], [2.429, 1.847, 13.549], [1.561, 4.239, 13.534], [4.102, 0.654, 15.527], [1.584, 0.654, 15.527], [0.741, 3.033, 15.528], [4.928, 5.415, 15.532], [3.259, 3.033, 15.528], [2.41, 5.415, 15.532], [4.958, 1.828, 17.522], [2.44, 1.828, 17.522], [1.575, 4.222, 17.502], [0.719, 6.61, 17.533], [4.093, 4.222, 17.502], [3.236, 6.61, 17.533]]}, "structure_relaxed_in_r2scan": {"lattice_angstrom": [[5.035, 0.0, 0.0], [0.0, 7.121, 0.0], [0.219, -1.855, 32.227]], "species": ["Cr", "Cr", "Cr", "Cr", "Cr", "Cr", "Cr", "Cr", "Cr", "Cr", "Cr", "Cr", "N", "N", "N", "N", "N", "N", "N", "N", "C", "C", "C", "C", "C", "C", "C", "C", "C", "C", "C", "C", "C", "C", "C", "C", "C", "C", "C", "C", "C", "C", "C", "C", "C", "C", "C", "C", "C", "C", "C", "C", "C", "C", "C", "C", "C", "C", "C", "C", "C", "C", "C", "C", "C", "C", "C", "C", "C", "C", "C", "C", "C", "C", "C", "C", "C", "C", "C", "C", "C", "C", "C", "C", "C", "C", "C", "C", "C", "C", "C", "C", "C", "C", "C", "C", "C", "C", "C", "C", "C", "C", "C", "C", "C", "C", "C", "C", "C", "C", "C", "C", "C", "C", "C", "C", "C", "C", "C", "C", "C", "C", "C", "C", "N", "N", "N", "N", "N", "N", "N", "N", "Cr", "Cr", "Cr", "Cr", "Cr", "Cr", "Cr", "Cr", "Cr", "Cr", "Cr", "Cr", "Cr", "Cr", "Cr", "Cr", "Cr", "Cr", "Cr", "Cr", "Cr", "Cr", "Cr", "Cr", "Cr", "Cr", "Cr", "Cr", "Cr", "Cr"], "cartesian_positions_angstrom": [[3.038, 4.934, -12.876], [0.52, 4.934, -12.876], [4.638, 0.178, -12.875], [2.12, 0.178, -12.875], [3.796, 2.562, -12.806], [1.278, 2.562, -12.806], [2.517, 3.934, -10.835], [-0.001, 3.934, -10.834], [3.735, 6.171, -10.786], [1.217, 6.171, -10.786], [4.959, 1.241, -10.806], [2.442, 1.241, -10.805], [3.808, 4.736, -9.631], [1.291, 4.736, -9.63], [2.474, 6.845, -9.603], [4.991, 6.846, -9.603], [0.282, 2.762, -9.34], [2.8, 2.762, -9.34], [3.596, 1.718, -9.325], [1.078, 1.718, -9.325], [3.838, 4.373, -8.216], [1.317, 4.369, -8.216], [2.461, 0.08, -8.206], [4.982, 0.084, -8.207], [2.592, 3.504, -8.097], [0.071, 3.5, -8.095], [1.193, 0.948, -8.098], [3.708, 0.944, -8.1], [5.027, 6.22, -6.997], [1.271, 5.344, -7.002], [3.79, 5.341, -6.997], [2.512, 6.218, -6.996], [2.527, 2.658, -6.861], [3.772, 1.79, -6.867], [0.011, 2.658, -6.856], [1.254, 1.787, -6.86], [5.035, 7.111, -5.686], [1.26, 4.469, -5.68], [3.772, 4.462, -5.678], [2.521, 7.114, -5.689], [2.513, 3.573, -5.651], [3.779, 0.884, -5.652], [1.259, 0.879, -5.646], [0.001, 3.581, -5.651], [3.774, 5.349, -4.414], [-0.002, 6.233, -4.419], [2.517, 6.235, -4.422], [1.258, 5.351, -4.413], [1.257, 1.781, -4.395], [3.778, 1.779, -4.395], [2.518, 2.675, -4.398], [-0.001, 2.679, -4.4], [0.0, 0.0, -3.147], [3.777, 4.451, -3.147], [0.0, 3.561, -3.147], [3.777, 0.89, -3.147], [2.518, 0.0, -3.147], [1.259, 4.451, -3.147], [2.518, 3.561, -3.147], [1.259, 0.89, -3.147], [1.259, 1.78, -1.888], [0.0, 6.231, -1.888], [1.259, 5.341, -1.888], [0.0, 2.67, -1.888], [3.777, 1.78, -1.888], [2.518, 6.231, -1.888], [3.777, 5.341, -1.888], [2.518, 2.67, -1.888], [2.518, 3.561, -0.629], [1.259, 0.89, -0.629], [2.518, 0.0, -0.629], [1.259, 4.451, -0.629], [0.0, 3.561, -0.629], [3.777, 0.89, -0.629], [0.0, 0.0, -0.629], [3.777, 4.451, -0.629], [3.777, 5.341, 0.629], [2.518, 2.67, 0.629], [3.777, 1.78, 0.629], [2.518, 6.231, 0.629], [1.259, 5.341, 0.629], [0.0, 2.67, 0.629], [1.259, 1.78, 0.629], [0.0, 6.231, 0.629], [0.0, 0.0, 1.888], [3.777, 4.451, 1.888], [0.0, 3.561, 1.888], [3.777, 0.89, 1.888], [2.518, 0.0, 1.888], [1.259, 4.451, 1.888], [2.518, 3.561, 1.888], [1.259, 0.89, 1.888], [1.259, 1.78, 3.147], [0.0, 6.231, 3.147], [1.259, 5.341, 3.147], [0.0, 2.67, 3.147], [3.777, 1.78, 3.147], [2.518, 6.231, 3.147], [3.777, 5.341, 3.147], [2.518, 2.67, 3.147], [-0.003, 0.018, 4.391], [2.516, 0.015, 4.393], [1.257, 4.436, 4.393], [3.773, 4.435, 4.394], [5.034, 3.551, 4.421], [1.257, 0.904, 4.418], [3.773, 0.906, 4.419], [2.516, 3.547, 4.422], [1.264, 5.352, 5.601], [2.506, 6.22, 5.603], [5.022, 6.221, 5.598], [3.782, 5.35, 5.602], [5.045, 2.664, 5.734], [2.53, 2.662, 5.738], [3.767, 1.786, 5.733], [1.246, 1.79, 5.728], [4.954, 7.064, 6.833], [2.433, 7.067, 6.835], [1.331, 4.506, 6.835], [3.85, 4.503, 6.837], [3.71, 0.805, 6.944], [1.192, 0.81, 6.942], [0.072, 3.637, 6.952], [2.586, 3.639, 6.954], [4.807, 6.302, 8.07], [2.289, 6.301, 8.069], [4.032, 5.249, 8.076], [1.512, 5.249, 8.076], [3.727, 1.174, 8.335], [1.206, 1.174, 8.335], [0.095, 3.288, 8.372], [2.616, 3.289, 8.372], [1.069, 6.778, 9.54], [3.587, 6.778, 9.54], [5.008, 1.841, 9.523], [2.49, 1.84, 9.522], [3.906, 4.069, 9.58], [1.388, 4.069, 9.579], [4.905, 5.414, 11.525], [2.387, 5.414, 11.525], [4.084, 0.665, 11.588], [1.566, 0.665, 11.588], [0.679, 3.032, 11.617], [3.197, 3.032, 11.617], [3.227, 6.618, 13.516], [0.71, 6.618, 13.516], [4.908, 1.874, 13.545], [4.051, 4.262, 13.519], [2.39, 1.874, 13.545], [1.533, 4.262, 13.519], [4.064, 0.682, 15.484], [1.546, 0.682, 15.484], [0.698, 3.063, 15.471], [4.889, 5.439, 15.47], [3.216, 3.063, 15.471], [2.372, 5.439, 15.47], [4.898, 1.872, 17.425], [2.38, 1.872, 17.425], [1.543, 4.255, 17.406], [0.695, 6.636, 17.444], [4.061, 4.255, 17.406], [3.212, 6.636, 17.444]]}}], "run_times": ["structure search with the learned potential PET-MAD, 3 runs (162 to 267 atoms): 791 to 1,685 s each on 16 vCPUs (AMD EPYC, Intel Xeon).", "r²SCAN relaxation in our DFT code (162 atoms): 633 s on 16 vCPUs (Intel Xeon).", "r²SCAN single point in our DFT code (162 atoms): 1,272 s on 16 vCPUs (AMD EPYC)."]}